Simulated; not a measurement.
{"formula": "ScAu2", "space_group": "I4/mmm", "property": "relaxed structure and ground state", "method": {"name": "r²SCANh", "program": "dft", "in_general": "The crystal is relaxed with density functional theory in a plane-wave PAW code, using r²SCANh, a hybrid of r²SCAN with a tenth of exact exchange, with spin. DFT starts from a learned potential's guess (PET-MAD or PET-OMat) where that lies near the starting structure, and from the starting structure too where the guess goes far. A few collinear magnetic orders are tried wherever a moment survives, and the relaxation keeps the starting symmetry unless such an order lowers it. All this is at 0 K, for perfectly ordered crystals, without zero-point energy, spin–orbit coupling, a Hubbard U or long-range dispersion forces. Here r²SCAN relaxes each crystal first and searches its magnetic orders. r²SCANh then relaxes it again on a coarser k-mesh, and its energy is corrected to the usual mesh by the change that r²SCAN shows between the two. That leaves an error of about 2 meV per atom in an insulator, and up to 20 in a metal. Where both functionals give a crystal no moments and a gap of over 0.15 eV, and r²SCAN shows that the coarser mesh displaces its structure, that is corrected in the same way."}, "notes": ["r²SCANh began from r²SCAN's result, and ran on a coarser k-mesh. Its energy is corrected to the usual mesh by the change that r²SCAN shows between the two, which in a metal leaves it uncertain by 5 to 20 meV per atom."], "structure": {"cell": {"a": 3.526, "c": 8.79}, "sites": [["Sc", "2a", 0, 0, 0], ["Au", "4e", 0, 0, 0.337]], "relaxed_in": "r²SCANh", "starting_structure": "a calculated one from the Materials Project", "before_relaxation": {"space_group": "I4/mmm", "cell": {"a": 3.544, "c": 8.777}, "sites": [["Sc", "2a", 0, 0, 0], ["Au", "4e", 0, 0, 0.3369]]}}, "values": {"volume_Å3_per_atom": 18.22, "density_g_per_cm3": 13.33, "formation_energy_eV_per_atom": -0.883, "band_gap_eV": 0.0, "magnetic_order": "none"}, "notes_on_the_results": {"notes": ["Relaxed ScAu₂: space group I4/mmm, 3 atoms in the primitive cell, 18.22 Å³ per atom, 13.33 g/cm³", "Neighbours: Sc has 10 Au (8 at 2.88 and 2 at 2.96 Å) and 4 Sc at 3.53 Å. Au has 5 Au (1 at 2.87 and 4 at 2.93 Å) and 5 Sc (4 at 2.88 and 1 at 2.96 Å).", "Formation energy: −0.883 eV per atom, from hcp Sc (space group P6_3/mmc, ferromagnetic in the lowest state that our search found in r²SCANh, unlike the real metal; the moments lower it by about 75 meV per atom) and fcc Au (space group Fm-3m).", "Magnetism: no moments. No lower state with moments came from a search in r²SCAN.", "r²SCAN had relaxed the crystal to 18.31 Å³ per atom.", "Band gap (r²SCANh): none, so it is a metal."]}, "run_times": {"this_calculation": ["r²SCAN single point, 6 runs (3 atoms): from 3 s (576 k-points, light settings) to 9 s (4,000 k-points) on 4 vCPUs (AMD EPYC), summing to 33 s.", "r²SCAN relaxation (3 atoms, 864 k-points, 5 steps): 9 s on 4 vCPUs (AMD EPYC).", "r²SCAN relaxation (3 atoms, 4,000 k-points, 5 steps): 11 s on 16 vCPUs (AMD EPYC).", "r²SCANh relaxation (3 atoms, 432 k-points, 4 steps): 1.8 min on 16 vCPUs (Intel Xeon).", "Together these used 35 vCPU-minutes."]}}